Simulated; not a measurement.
{"formula": "Fe3VSe4", "space_group": "P-4", "property": "magnetic ground state among collinear orders", "method": {"name": "r²SCAN", "program": "dft", "known_error": "On insulators without a U in our tests, it told rightly whether a magnet has a net moment or is an antiferromagnet in 124 of 135, missed measured ordered moments by 0.4 μB on average, and gave an order to 9 of 22 that really have none. Its competing phases and elements may have used any of our builds. Put on one zero, their energies agreed within 0.13 meV per atom in nine of ten, but about one magnetic run in fifty ended in another state."}, "notes": ["The moments are spins alone, and a site's is that within a sphere whose radius is about 0.4 of its atom's shortest bond.", "A label such as Fe2 counts that element's sites, in the structure's order.", "r²SCAN's large moments can open a gap in a chalcogenide or pnictide of Fe, Co or Ni that is really a metal, as FeSe is, though a real gap may also be over twice as wide.", "r²SCAN puts the magnetic metals Cr, Fe and Co too low in energy beside many of their compounds, so this crystal's energy above the hull may be too high."], "caution": "Some of these results are doubtful; see the notes after them.", "structure": {"cell": {"a": 5.622, "c": 5.529}, "sites": [["Fe", "1a", 0, 0, 0], ["Fe", "2g", 0, 0.5, 0.4799], ["V", "1b", 0, 0, 0.5], ["Se", "4h", 0.2412, 0.2599, 0.7491]], "relaxed_in": "r²SCAN", "starting_structure": "a calculated one from the Alexandria database"}, "values": {"magnetic_order": "antiferromagnetic", "kind_of_order_is_decided_in_this_method": true, "net_moment_μB_per_formula_unit": 0.0, "site_moments_μB": {"Fe2": [2.99, -2.99], "Fe1": [2.99, -2.99]}, "list_of_orders": [{"order": "the ground state's order (spins opposed in 2/3 of the Fe–Fe pairs at 3.98 Å)", "energy_meV_per_magnetic_atom": -10.3}, {"order": "spins opposed in 2/3 of the Fe–V pairs at 2.81 Å and 2/3 of the Fe–Fe pairs at 3.98 Å (0.4 μB on V)", "energy_meV_per_magnetic_atom": -1.7}, {"order": "Fe opposed to V (spins opposed in all of the Fe–V pairs at 2.81 Å and none of the Fe–Fe pairs at 3.98 Å) (1.3 μB on V)", "energy_meV_per_magnetic_atom": 0}]}, "ground_state": {"method": "r²SCAN", "program": "dft", "energy_above_hull_meV_per_atom": 70}, "notes_on_the_results": {"notes": ["By their coarse meshes of k-points, the list's energies can be several meV off.", "The crystal's relaxation began in space group P-43m with 8 atoms in the primitive cell, and didn't keep that symmetry.", "Spins are parallel out to 3.87 Å, and opposed in all of the Fe2–Fe2 pairs at 3.98 Å and in all of the Fe1–Fe2 pairs at 4.02 Å.", "This is the lowest state found from seven collinear starts. The list's distances and energies, per Fe, are from rougher runs with fewer k-points, on the structure relaxed from parallel spins. With the two compared states relaxed and with the full k-points, this state lies 29 meV per Fe below the state that parallel spins led to. Some spins of a parallel start turned over by themselves, so there is no relaxed parallel state to compare with. The list leaves out further states, from +2.0 up.", "This order ends lower than in the list, after a relaxation that strains the crystal by up to 1.7% and shifts atoms by up to 0.11 Å."]}}